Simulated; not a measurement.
{"formula": "Ce2NiPuS5", "space_group": "Cmc2_1", "property": "band gap", "method": {"name": "HSE06, without phonons or spin–orbit coupling", "program": "dft", "known_error": "We have no test on such magnets, and in our tests on four magnetic dioxides of actinides HSE06 missed the measured gap by 0.3 eV on average."}, "notes": ["The least direct gap is taken within one spin.", "HSE06 can open a false gap in a magnetic chalcogenide, pnictide or intermetallic compound of V, Cr, Fe, Co or Ni that is really a metal, or make a real gap far too wide: in one of our tests three times the measured one.", "HSE06 with spin–orbit coupling isn't set up here for magnets.", "Spin–orbit coupling, which is left out, splits a partly filled f shell, and may change this gap markedly.", "Coordinates of k are in the reciprocal axes of the conventional cell.", "The remaining notes are on the crystal's structure and ground state.", "r²SCAN leaves the 4f electron of trivalent Ce at the Fermi level, which can make an insulator a metal. A partly filled 4f shell has several states in r²SCAN, and a calculation can end in one that is up to 0.1 eV per atom above the lowest.", "A partly filled 5f shell has several states in r²SCAN, and a calculation can end in one that is up to 0.1 eV per atom above the lowest, with another gap and another ranking of the magnetic orders.", "r²SCAN puts the filled 5f levels of plutonium too high and the empty ones too low, which can close a gap, and then makes its magnetic order unreliable.", "Without a U, r²SCAN can turn an insulating sulfide or selenide with moments into a metal, as r²SCAN did GaV₄S₈ in our tests, though most such metals had no gap in HSE06 either.", "r²SCAN can give a metal moments that are too large, or that the real one lacks, and can choose the wrong order."], "caution": "Some of these results are doubtful; see the notes after them.", "structure": {"cell": {"a": 3.866, "b": 16.652, "c": 12.047}, "sites": [["Ce", "4a", 0, 0.1129, 0], ["Ce", "4a", 0, 0.1179, 0.3452], ["Ni", "4a", 0, 0.4485, 0.0721], ["Pu", "4a", 0, 0.1763, 0.6792], ["S", "4a", 0, 0.014, 0.6601], ["S", "4a", 0, 0.3054, 0.3438], ["S", "4a", 0, 0.3183, 0.0131], ["S", "4a", 0, 0.3416, 0.6699], ["S", "4a", 0, 0.4963, 0.4043]], "relaxed_in": "r²SCAN", "starting_structure": "a calculated one from the Alexandria database"}, "values": {"band_gap_eV": 0.16, "gap_type": "indirect", "valence_top_at": "Γ", "conduction_bottom_at": "zone-boundary point k = (0, 1, 0)", "least_direct_gap_eV": 0.29, "least_direct_gap_at": "zone-boundary point k = (0, 1, 0)", "band_gap_with_spin_orbit_eV": null}, "ground_state": {"method": "r²SCAN", "program": "dft", "energy_above_hull_meV_per_atom": 52, "band_gap_eV": 0.0, "band_gap_with_spin_orbit_eV": 0.0, "magnetic_order": "ferrimagnetic", "kind_of_order_is_decided_in_this_method": false}, "notes_on_the_results": {"notes": ["Both edges belong to the majority spin.", "HSE06's state is the lower of two that were found with the d or f orbitals filled differently, by 24 meV per atom.", "The remaining notes are on the crystal's structure and ground state.", "The ground state's moments on plutonium are the spins alone, without the orbital moments that spin–orbit coupling brings. The real moments on plutonium, and their order, may be quite different, or they may vanish.", "The magnetic order is undecided, since the lowest states are too close to rank with confidence."]}, "run_times": {"this_property": ["HSE06 single point with band energies, 3 runs (18 atoms, 81 k-points, bands at 10 k-points, spin-polarised): 81 min to 2.1 h each on 32 vCPUs (Intel Xeon), summing to 5.1 h.", "PBEsol+U single point, 2 runs (18 atoms, 10 k-points, spin-polarised): 72 s to 4.0 min each on 4 vCPUs (Intel Xeon).", "PBEsol+U search for the lowest filling of the orbitals (18 atoms, 10 k-points, spin-polarised, light settings): 11 min on 16 vCPUs (Intel Xeon).", "Together these used 168 vCPU-hours."]}}